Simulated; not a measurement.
{"property": "binding energies and charge levels of a defect pair", "host": "quartz-type GeO₂", "formula": "GeO2", "space_group": "P3_121", "defect": "Si on a site of Ge next to Y on a site of Ge", "symbol": "Si_Ge–Y_Ge", "method": "The defects' values and the gaps are calculated by DFT, and not measured. The main ones are the hybrid HSE06's, with PBE0's and r²SCAN's beside them where those were obtained. The program is the DFT code, a plane-wave PAW code, at 420 eV, with one mean-value k-point in each supercell. In every functional the cell is held at r²SCAN's lattice, and the host's sites and the distances between them are r²SCAN's. At each charge r²SCAN relaxed many starts in the small cell (sites, bonds made or broken, spins and random moves), and the best of those in the main cell. HSE06 then relaxed the best few at the charges that might be stable, with further starts where a carrier might settle on one atom. PBE0, whose gap is wider, relaxed HSE06's lowest states again. Charged cells have Kumagai and Oba's correction (Phys. Rev. B 89, 195205), by our own code, with the static permittivity. Band edges are the perfect crystal's in the same functional, a hybrid's from a coarse mesh plus r²SCAN's change to a fine one, and they aren't shifted to the measured gap. As a check of the size, r²SCAN's lowest structures were relaxed again in the large cell. There is no spin–orbit coupling, dispersion term or vibrational energy. Each run's spin is collinear and fixed. Open shells with no net spin were tried only on dangling bonds in a covalent crystal, or where some moments had turned over by themselves. Holes on separate anions were mostly tried only with parallel spins, so their net spin is undecided.", "known_error": "Against 60 measured levels of pairs, most of them in Si and none a deep one in an oxide, this method's HSE06 missed by 0.09 eV on average and by at most 0.42, so close levels or spins may be in the wrong order, and 14 of the 60 came out metastable or at or beyond a band's edge. Against 18 measured binding energies HSE06 missed by 0.21 eV on average and by at most 0.74, nearly always binding too strongly. Other functionals' values weren't checked against measurements. Levels in wide-gap oxides and nitrides are probably less sure, since they move with the share of exact exchange. The large cell moved about 95% of r²SCAN's levels and bindings by 0.09 eV or less, though it tends to move a layered host's further. Searching 61 defects again, with three times the random moves, found a lower state in HSE06 for 5 of them, by 0.2 to 0.5 eV, and at 7 of 183 stable charges.", "definitions": "The two parts are nearest neighbours of their kinds of site, and an interstitial lies beside its partner or on an atom beside it. A binding energy is the separate parts' energy less the pair's, so it's positive where they attract. At a fixed charge the parts share it in the cheapest way that their counted states allow, which may leave a hole (h⁺) or an electron (e⁻) to the crystal. At a given Fermi level each has its own stable charge, and electrons come and go at that level. A neutral defect is the lowest of its neutral state and its charged ones with their carriers given to the crystal, at the band's edge or self-trapped. Each charge has the lowest sites, shape and spin that were found for it, so a level may join states on unlike sites. Levels are thermodynamic. Stable charges, structures and unlabelled values are HSE06's. A level at or just beyond an edge is of a localised state, and may lie inside the real gap, above all where HSE06's is too narrow. Another functional's values are for the same charges, from its own valence band, and may lie outside its own gap. They're left out where no such state was obtained in it, or its lowest isn't counted. A state isn't counted if a carrier has over 30% of its weight spread on the far half of the atoms, so shallow, hydrogen-like levels are missing, and such a donor or acceptor shows as charged across the gap. Nor is one in which the host breaks down at an extreme charge, by joining its anions with more holes than the parts bring or by further atoms leaving their sites, though most that have a milder charge's shape do count, as do most pairs with v_O at +2. Such states weren't searched in full. A state's energy is its cell's less the perfect cell's, with its electrons exchanged at the valence band's top and no reservoir for its atoms. Its nearest atoms are in Å from its middle. An atom's moment is the spin in its share of the cell, which can be a neighbour's dangling bond's. A small v is a vacancy.", "notes_with_values_in_HSE06_unless_they_name_another_method": ["Some of these results are doubtful; see the notes after them."], "band_gap_eV": {"HSE06": 5.47, "PBE0": 6.21, "r2SCAN": 4.22}, "binding_energies": {"at_fixed_charge": [{"reaction": "Si_Ge(0) + Y_Ge(+2) → Si_Ge–Y_Ge(+2)", "doubt": "Undecided, since in HSE06 it would move by -0.3 eV with the rearranged states that aren't counted.", "binding_eV": {"HSE06": 0.06, "PBE0": 0.05, "r2SCAN": 0.11, "r2SCAN_in_the_large_cell": 0.07}}, {"reaction": "Si_Ge(0) + Y_Ge(+1) → Si_Ge–Y_Ge(+1)", "binding_eV": {"HSE06": 0.1, "PBE0": 0.1}}, {"reaction": "Si_Ge(0) + Y_Ge(0) → Si_Ge–Y_Ge(0)", "binding_eV": {"HSE06": 0.11, "PBE0": 0.11, "r2SCAN": 0.1, "r2SCAN_in_the_large_cell": 0.09}}, {"reaction": "Si_Ge(0) + Y_Ge(-1) → Si_Ge–Y_Ge(-1)", "binding_eV": {"HSE06": 0.06, "PBE0": 0.06, "r2SCAN": 0.06, "r2SCAN_in_the_large_cell": 0.06}}], "by_fermi_level_in_HSE06": [{"fermi_level": "the host's own trapped hole's", "reaction": "Si_Ge(0) + Y_Ge(+2) → Si_Ge–Y_Ge(+2)", "doubt": "Undecided, since in HSE06 it would move by -0.6 eV with the rearranged states that aren't counted.", "binding_eV": {"HSE06": 0.06}}, {"fermi_level": "mid-gap", "reaction": "Si_Ge(0) + Y_Ge(-1) → Si_Ge–Y_Ge(-1)", "binding_eV": {"HSE06": 0.06}}, {"fermi_level": "the conduction band's bottom", "reaction": "Si_Ge(0) + Y_Ge(-1) → Si_Ge–Y_Ge(-1)", "binding_eV": {"HSE06": 0.06}}], "between_neutral_defects_in_HSE06": {"binding_eV": {"HSE06": 0.11}, "with_their_carriers_in_the_crystal": []}}, "stable_charges_in_HSE06": [2, 1, 0, -1], "charge_transition_levels": [{"transition": "(+2/+1)", "above_valence_band_eV": {"HSE06": 0.49, "PBE0": 0.88}, "below_conduction_band_in_HSE06_eV": 4.98}, {"transition": "(+1/0)", "above_valence_band_eV": {"HSE06": 1.11, "PBE0": 1.51}, "below_conduction_band_in_HSE06_eV": 4.36}, {"transition": "(0/-1)", "above_valence_band_eV": {"HSE06": 1.8, "PBE0": 2.2, "r2SCAN": 1.01, "r2SCAN_in_the_large_cell": 1.0}, "below_conduction_band_in_HSE06_eV": 3.67}], "parts_alone": {"Si_Ge": {"stable_charges_in_HSE06": [0], "charge_transition_levels": []}, "Y_Ge": {"stable_charges_in_HSE06": [2, 1, 0, -1], "charge_transition_levels": [{"transition": "(+2/+1)", "above_valence_band_eV": {"HSE06": 0.53, "PBE0": 0.93}, "below_conduction_band_in_HSE06_eV": 4.94}, {"transition": "(+1/0)", "above_valence_band_eV": {"HSE06": 1.12, "PBE0": 1.52}, "below_conduction_band_in_HSE06_eV": 4.35}, {"transition": "(0/-1)", "above_valence_band_eV": {"HSE06": 1.75, "PBE0": 2.15, "r2SCAN": 0.97, "r2SCAN_in_the_large_cell": 0.98}, "below_conduction_band_in_HSE06_eV": 3.72}]}}, "states": [{"method": "HSE06", "charge": 2, "stable_for_fermi_levels_eV": [0.0, 0.49], "net_spin_μB": 3, "structure": "One Y lies between the sites, with 8 O at 2.00 to 3.05 Å. One Si lies on a 4-fold site of Ge, with 4 O at 1.60 to 1.64 Å. A 4-fold site of Ge is empty, 1.75 Å from the Y and 3.30 Å from the Si. Those two atoms are 3.58 Å apart. Its largest moments, in μB, are 1.24 on O, 0.93 on O and 0.67 on O.", "energy_eV": {"HSE06": 4098.024}, "of_which_Kumagai_Oba_correction_eV": 1.049, "nearest_atoms": ["Y 0.99 0.32 -1.11", "Si -1.36 0.85 1.54", "O 0.60 -2.25 0.48", "O -0.39 0.46 0.33", "O -2.31 -0.38 2.02", "O -0.46 1.23 2.85", "O -2.30 2.08 1.03", "O -0.41 -1.47 -1.93", "O 2.37 -1.37 -0.73", "O -0.28 1.36 -2.83", "O 1.78 2.47 -1.77"], "next_state_found": {"method": "HSE06", "higher_by_eV": {"HSE06": 0.0}, "net_spin_μB": 1, "structure": "One Si lies on a 4-fold site of Ge, with 4 O at 1.60 to 1.64 Å. One Y lies between the sites, with 8 O at 1.99 to 3.03 Å. A 4-fold site of Ge is empty, 3.31 Å from the Si and 1.73 Å from the Y. Those two atoms are 3.58 Å apart. Its largest moments, in μB, are 1.17 on O, -0.92 on O and 0.72 on O. With opposed moments it may be a broken-symmetry stand-in, in which case the true spin state and the gaps to other spins may differ."}}, {"method": "HSE06", "charge": 1, "stable_for_fermi_levels_eV": [0.49, 1.11], "net_spin_μB": 2, "structure": "One Si lies on a 4-fold site of Ge, with 4 O at 1.58 to 1.64 Å. One Y lies between the sites, with 6 O at 2.01 to 2.74 Å. A 4-fold site of Ge is empty, 3.45 Å from the Si and 1.15 Å from the Y. Those two atoms are 3.54 Å apart. Its largest moments, in μB, are 0.95 on O and 0.89 on O.", "energy_eV": {"HSE06": 4098.512}, "of_which_Kumagai_Oba_correction_eV": 0.27, "nearest_atoms": ["Si -0.34 1.64 -1.57", "Y -0.30 -0.69 1.09", "O 1.42 -1.43 -0.70", "O -0.62 0.65 -0.37", "O 1.23 1.79 -1.98", "O -1.08 1.10 -2.92", "O -0.89 3.10 -1.07", "O 1.55 -0.46 1.95", "O -0.30 -2.97 0.97", "O -1.04 0.85 2.77"], "next_state_found": {"method": "HSE06", "higher_by_eV": {"HSE06": 0.05}, "net_spin_μB": 2, "structure": "One Y lies between the sites, with 7 O at 2.01 to 2.93 Å. One Si lies on a 4-fold site of Ge, with 4 O at 1.58 to 1.64 Å. A 4-fold site of Ge is empty, 1.65 Å from the Y and 3.34 Å from the Si. Those two atoms are 3.59 Å apart. Its largest moments, in μB, are 0.96 on O and 0.92 on O."}}, {"method": "HSE06", "charge": 0, "stable_for_fermi_levels_eV": [1.11, 1.8], "net_spin_μB": 1, "structure": "One Si lies 0.33 Å from a 4-fold site of Ge, with 4 O at 1.58 to 1.64 Å. One Y lies 0.92 Å from a 4-fold site of Ge, with 6 O at 2.04 to 3.06 Å. Those two atoms are 3.51 Å apart. Its largest moments, in μB, are 0.93 on O.", "energy_eV": {"HSE06": 4099.619}, "of_which_Kumagai_Oba_correction_eV": 0, "nearest_atoms": ["Si -0.14 1.18 -1.29", "Y 0.14 -1.18 1.29", "O -0.46 0.17 -0.13", "O -0.86 0.67 -2.66", "O 1.44 1.32 -1.68", "O -0.66 2.65 -0.77", "O -0.39 -3.18 1.36", "O 1.96 -0.98 2.29", "O 1.77 -1.82 -0.46"], "next_state_found": {"method": "HSE06", "higher_by_eV": {"HSE06": 0.05}, "net_spin_μB": 1, "structure": "One Si lies on a 4-fold site of Ge, with 4 O at 1.58 to 1.65 Å. One Y lies 0.81 Å from a 4-fold site of Ge, with 5 O at 2.04 to 2.54 Å. Those two atoms are 3.25 Å apart. Its largest moments, in μB, are 0.93 on O."}}, {"method": "HSE06", "charge": -1, "stable_for_fermi_levels_eV": [1.8, 5.47], "net_spin_μB": 0, "structure": "One Si lies on a 4-fold site of Ge, with 4 O at 1.58 to 1.64 Å. One Y lies on a 4-fold site of Ge, with 4 O at 2.09 to 2.10 Å. Those two atoms are 3.31 Å apart.", "energy_eV": {"HSE06": 4101.418}, "of_which_Kumagai_Oba_correction_eV": 0.237, "nearest_atoms": ["Si -0.40 1.27 -0.99", "Y 0.40 -1.27 0.99", "O -0.71 0.33 0.24", "O -1.11 0.73 -2.36", "O 1.18 1.36 -1.40", "O -0.92 2.76 -0.53", "O 1.72 -1.70 -0.58", "O -0.75 -2.90 1.62", "O 1.66 -0.91 2.63"]}], "search": {"charges_tried": [-3, -2, -1, 0, 1, 2, 3], "r2SCAN_relaxations_in_the_small_cell": 372, "r2SCAN_relaxations_in_the_main_cell": 61, "HSE06_relaxations": 47}, "host_crystal": {"lattice": "relaxed in r²SCAN", "primitive_cell_Å": ["4.9865 0.0000 0.0000", "-2.4932 4.3184 0.0000", "0.0000 0.0000 5.6772"], "atoms_Å": ["Ge 2.2495 0.0000 1.8924", "Ge -1.1247 1.9481 3.7848", "Ge 1.3685 2.3703 0.0000", "O -1.2737 3.0090 2.4028", "O 0.5242 1.7109 4.2952", "O 0.7495 3.9169 0.5104", "O 3.2427 0.4015 3.2744", "O 1.2196 1.3094 1.3820", "O 3.0174 2.6075 5.1668"], "static_permittivity_in_r2SCAN_xx_yy_zz": [5.9, 5.9, 6.0], "supercells": {"small": {"atoms": 72, "nearest_image_Å": 10.3}, "main": {"atoms": 126, "nearest_image_Å": 12.4, "matrix": [[0, 1, -2], [2, -1, 0], [-3, -2, 0]], "k_point": [0.23, 0.353, -0.208]}, "large": {"atoms": 270, "nearest_image_Å": 16}}}, "notes_on_the_results": {"notes_with_values_in_HSE06_unless_they_name_another_method": ["Si_Ge–Y_Ge(+2) has another spin within 0.1 eV, so its spin is undecided.", "Si_Ge–Y_Ge(+1) has another spin within 0.1 eV, so its spin is undecided.", "In r²SCAN, at some Fermi levels, the atoms of Si_Ge–Y_Ge are lower as another defect of charge +3, which isn't counted. There: One O lies 0.99 Å from a 4-fold site of Ge, with 2 O at 1.42 to 1.49 Å and 1 Y at 2.65 Å. One Ge lies between the sites, with 4 O at 1.71 to 2.05 Å. One Si lies on a 4-fold site of Ge, with 4 O at 1.60 to 1.74 Å. One Y lies between the sites, with 8 O at 2.03 to 2.65 Å. A 2-fold site of O is empty, 1.71 Å from the O, 2.93 Å from the Ge and 4.15 Å from the Si. A 4-fold site of Ge is empty, 3.37 Å from the O, 1.19 Å from the Ge and 5.56 Å from the Si. The two empty sites are 1.74 Å apart.", "Si_Ge–Y_Ge(+1) has a state in which atoms of the host have joined or left their sites to take the further holes, which isn't counted. It would lie under the less positive charges for a Fermi level below 1.86 eV. The state that is given lies 0.81 eV above it.", "Si_Ge–Y_Ge(+2) has a state in which atoms of the host have joined or left their sites to take the further holes, which isn't counted. It would lie under the less positive charges for a Fermi level below 1.31 eV. The state that is given lies 1.02 eV above it.", "Si_Ge–Y_Ge(+3) has a state in which atoms of the host have joined or left their sites to take the further holes, which isn't counted. It would lie under the less positive charges for a Fermi level below 1.29 eV.", "Y_Ge(+2) has another spin within 0.1 eV, so its spin is undecided.", "Y_Ge(+1) has another spin within 0.1 eV, so its spin is undecided.", "In r²SCAN, at some Fermi levels, the atoms of Y_Ge are lower as another defect of charge +3, which isn't counted. There: One Ge lies between the sites, with 5 O at 1.79 to 1.95 Å and 1 Ge at 2.71 Å. One O lies between the sites, with 2 O at 1.43 to 1.48 Å and 1 Y at 2.95 Å. One Y lies 0.73 Å from a 2-fold site of O, with 7 O at 2.00 to 2.95 Å. One O lies between the sites, with 1 Ge at 1.72 Å and 1 Y at 2.00 Å. A 4-fold site of Ge is empty, 1.59 Å from the Ge, 4.27 Å from the O and 1.68 Å from the Y. A 2-fold site of O is empty, 5.96 Å from the Ge, 2.49 Å from the O and 2.76 Å from the Y. A 4-fold site of Ge is empty, 4.66 Å from the Ge, 1.46 Å from the O and 1.64 Å from the Y.", "Y_Ge(+1) has a state in which atoms of the host have joined or left their sites to take the further holes, which isn't counted. It would lie under the less positive charges for a Fermi level below 1.98 eV. The state that is given lies 1.09 eV above it.", "Y_Ge(+2) has a state in which atoms of the host have joined or left their sites to take the further holes, which isn't counted. It would lie under the less positive charges for a Fermi level below 1.50 eV. The state that is given lies 1.35 eV above it.", "The search of Y_Ge(+2) was cut short, or few of its relaxations ended as this defect, so a lower state may be missing.", "Y_Ge(+3) has a state in which atoms of the host have joined or left their sites to take the further holes, which isn't counted. It would lie under the less positive charges for a Fermi level below 1.50 eV.", "In HSE06 the host traps a hole by itself, 0.03 eV from the band's edge, so a further one that a defect holds no more than 0.05 eV deeper isn't counted."]}, "run_times": ["search of many r²SCAN relaxations, four at a time, in the small cell, 9 runs (72 atoms): 586 to 4,997 s each on 16 vCPUs (AMD EPYC, Intel Xeon).", "r²SCAN relaxation, in the main cell, 62 runs: 32 to 441 s each on 8 vCPUs (AMD EPYC, Intel Xeon).", "HSE06 band edges, in the primitive cell (9 atoms): 16 s on 32 vCPUs (AMD EPYC).", "r²SCAN band edges, in the primitive cell, 2 runs (9 atoms): 5 to 15 s each on 32 vCPUs (AMD EPYC).", "HSE06 relaxation, in the main cell, 48 runs: 5 to 23 s each on one H100.", "r²SCAN relaxation, in the large cell, 6 runs: 4 to 14 s each on one H100.", "PBE0 relaxation, in the main cell, 6 runs: 5 to 12 s each on one H100.", "PBE0 band edges, in the primitive cell (9 atoms): 15 s on 32 vCPUs (AMD EPYC)."]}